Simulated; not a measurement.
{"formula": "BaCuScSe3", "space_group": "Cmcm", "property": "lattice thermal conductivity", "of": {"temperature_K": 300}, "method": {"name": "the phonons' Boltzmann equation with three-phonon, four-phonon and isotope scattering, and wave-like tunnelling between branches, on forces from r²SCAN", "program": "The DFT code, phono3py 4.13 and FourPhonon 1.3, with our own scripts for the force constants", "known_error": "In our test of r²SCAN near 300 K on 44 crystals that are bonded in three dimensions, it lay typically 13% above single crystals' measured values and 50% above polycrystals', and one in ten was off by a factor of 2."}, "notes": ["The crystal is taken as perfectly ordered, and any mixing of its elements on one kind of site, as in a solid solution, would usually lower the conductivity, and greatly if their masses differ widely.", "The conductivity is a mean over directions, for the perfect lattice as it is at 0 K, whether or not that survives to this temperature.", "The force constants were fitted to the forces in 118 randomly displaced supercells, with Born charges found by perturbation theory with r²SCAN.", "The strongest bonds set the cubic forces' share, which says little of a loosely held atom.", "The carriers' medians are weighted by the heat that each mode carries, and that of the free path needn't be the product of the other two. These medians follow whichever modes still carry the heat, so more scattering can raise them.", "The carriers' speed along a direction is only its part that way, and the figures that name no direction are of the mean.", "Branches are counted from the lowest at each wavevector.", "The phonons' mesh has 750 wavevectors, and a listed mode's share of the heat is that of all its equivalent wavevectors together. The modes nearest Γ also stand for the longer waves that the mesh misses, so their shares, and those of the lowest frequencies, depend on the mesh.", "Tunnelling between branches is in the conductivity, and is left out of the shares of the heat and of the medians.", "An element's sites are numbered in the order in which the structure lists them.", "Wavevectors q are in the reciprocal axes of the conventional cell.", "The remaining notes are on the crystal's structure and ground state.", "r²SCAN puts Cu's and Ag's filled d levels too high, so such a compound's gap is typically 0.6 to 1.1 eV too narrow, and can close."], "structure": {"cell": {"a": 4.061, "b": 13.928, "c": 10.247}, "sites": [["Ba", "4c", 0, 0.2525, 0.25], ["Cu", "4c", 0, 0.5329, 0.25], ["Sc", "4a", 0, 0, 0], ["Se", "4c", 0, 0.9345, 0.25], ["Se", "8f", 0, 0.3709, 0.5532]], "relaxed_in": "r²SCAN", "starting_structure": "a calculated one, made by putting other elements into a structure from the Materials Project or the Crystallography Open Database and relaxing it with the learned potential PET-OMat"}, "values": {"conductivity_W_per_m_K": 2.3, "conductivity_by_axis_W_per_m_K": {"a": 3.3, "b": 1.6, "c": 2.0}, "isotopically_pure_conductivity_W_per_m_K": 2.3, "conductivity_in_100_nm_grains_W_per_m_K": 1.8, "conductivity_by_axis_within_one_100_nm_grain_W_per_m_K": {"a": 2.6, "b": 1.1, "c": 1.6}, "frequency_below_which_heat_is_carried_in_100_nm_grains_cm-1": {"50%": 56, "90%": 155}, "percent_of_heat_by_the_lowest_three_branches_in_100_nm_grains": 49, "lattice_thermal_diffusivity_mm2_per_s": 1.4, "isochoric_heat_capacity_MJ_per_m3_K": 1.65, "heat_carriers": {"median_free_path_nm": 19, "median_speed_km_per_s": 2.0, "median_lifetime_ps": 9.7, "percent_of_heat_capacity_that_carries_half_the_heat": 1.5}, "heat_carriers_along_the_best_direction": {"median_speed_km_per_s": 1.7, "median_lifetime_ps": 7.3, "percent_of_heat_capacity_that_carries_half_the_heat": 1.5}, "heat_carriers_along_the_worst_direction": {"median_speed_km_per_s": 1.7, "median_lifetime_ps": 16, "percent_of_heat_capacity_that_carries_half_the_heat": 0.28}, "frequency_below_which_heat_is_carried_cm-1": {"50%": 46, "90%": 130}, "percent_of_heat_by_frequency_cm-1": {"0 to 20": 13, "20 to 40": 30, "40 to 60": 20, "60 to 80": 10, "80 to 100": 6, "100 to 120": 7, "120 to 140": 3, "140 to 160": 2, "160 to 180": 2, "180 to 200": 1, "over 200": 4}, "percent_of_heat_by_branch": {"1": 18, "2": 19, "3": 23, "4": 4, "5": 5, "6": 3, "7 to 36": 29}, "modes_that_carry_the_most_heat": [{"branch": 3, "at": "q = (0, 1/5, 0)", "equivalent_wavevectors": 2, "frequency_cm-1": 18, "speed_km_per_s": 3.8, "lifetime_ps": 92, "percent_of_heat": 3.4}, {"branch": 3, "at": "q = (1/15, 0, 0)", "equivalent_wavevectors": 2, "frequency_cm-1": 24, "speed_km_per_s": 4.4, "lifetime_ps": 50, "percent_of_heat": 3.0}, {"branch": 2, "at": "q = (1/15, 1/5, 0)", "equivalent_wavevectors": 4, "frequency_cm-1": 17, "speed_km_per_s": 2.2, "lifetime_ps": 83, "percent_of_heat": 2.2}, {"branch": 3, "at": "q = (1/15, 1/5, 0)", "equivalent_wavevectors": 4, "frequency_cm-1": 32, "speed_km_per_s": 4.3, "lifetime_ps": 20, "percent_of_heat": 1.9}, {"branch": 3, "at": "q = (1/15, 1/5, 1/5)", "equivalent_wavevectors": 8, "frequency_cm-1": 39, "speed_km_per_s": 3.6, "lifetime_ps": 13, "percent_of_heat": 1.8}, {"branch": 3, "at": "q = (1/15, 0, 1/5)", "equivalent_wavevectors": 4, "frequency_cm-1": 35, "speed_km_per_s": 3.7, "lifetime_ps": 19, "percent_of_heat": 1.5}, {"branch": 1, "at": "q = (1/15, 0, 0)", "equivalent_wavevectors": 2, "frequency_cm-1": 13, "speed_km_per_s": 2.3, "lifetime_ps": 81, "percent_of_heat": 1.4}, {"branch": 3, "at": "q = (0, 1/5, 1/5)", "equivalent_wavevectors": 4, "frequency_cm-1": 32, "speed_km_per_s": 3.6, "lifetime_ps": 17, "percent_of_heat": 1.3}], "heat_capacity_weighted_anharmonic_linewidth_percent_of_frequency": 2.5, "cubic_forces_at_classical_thermal_displacements_percent_of_harmonic": 22, "four_phonon_percent_of_heat_carrying_phonons_scattering": 10, "tunnelling_percent_of_conductivity": 7}, "ground_state": {"method": "r²SCAN", "program": "dft", "energy_above_hull_meV_per_atom": 0, "magnetic_order": "none"}, "notes_on_the_results": {"notes": ["The conductivity would be 11% higher without four-phonon scattering, and unchanged in the relaxation-time approximation.", "Our own correction for the longest sound waves, which phono3py's mesh samples poorly, gives 9% of the conductivity.", "The grains' walls are taken to scatter every phonon. The conductivity in grains includes 0.16 W/(m K) of tunnelling, which was calculated again with the walls' scattering added to the modes' widths. The values by axis within one grain include tunnelling.", "Tunnelling isn't calculated again for the mean values without four-phonon scattering and with one isotope of each element, but is held at 0.16 W/(m K).", "By the fitted force constants, the lowest optical mode at Γ is 55 cm⁻¹, moving the atoms mostly along a, with 41% of its kinetic energy on Ba, 34% on Cu and 25% on Se (22% on Se1); and the lowest mode of the waves that double the cell, at q = (0, 0, 1/2), is 32 cm⁻¹, moving the atoms mostly along b, with 46% of its kinetic energy on Se (31% on Se2 and 15% on Se1), 35% on Ba and 12% on Cu. Under 40 cm⁻¹ the fit can be off by tens of cm⁻¹, and can hide a weak instability. A mode can be low because its atoms are heavy, so these shares needn't show which atom is held most loosely.", "A separate calculation of its harmonic spectrum, by frozen waves, found no imaginary mode at its own wavevectors."]}, "run_times": {"this_property": ["Drawing of randomly displaced supercells: 1 s on 4 vCPUs (AMD EPYC).", "r²SCAN single point, 98 runs: from 12 s (48 atoms, 6 k-points) to 70 s (60 atoms, 24 k-points) on 16 vCPUs (AMD EPYC), summing to 33 min.", "r²SCAN single point, 24 runs: from 32 s to 41 s (both of those: 36 atoms, 2×2×2 k-mesh) on 4 vCPUs (AMD EPYC), summing to 14 min.", "r²SCAN DFPT permittivity and Born charges with their ground state (12 atoms, 96 k-points, further k-points of its own for the field's response): 2.8 min on 4 vCPUs (AMD EPYC 9R45).", "phono3py and FourPhonon, phonon Boltzmann transport with three-phonon scattering and randomly sampled four-phonon processes, after a fit of force constants to given forces (12 atoms, 750 three-phonon q-points): 3.7 min on 16 vCPUs (AMD EPYC).", "Together these used 11 vCPU-hours."]}}